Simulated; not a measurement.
{"material": "amorphous SiO₂/largely crystalline HfO₂ with an oxide layer of 75% Zr and 25% Dy", "family": "dipole layers between amorphous silica and largely crystalline hafnia", "design": {"dopant": "Dy", "codopant": "Zr", "share": 75}, "added_cations_1e14_per_cm2": {"Dy": 1.81, "Zr": 5.44}, "method": "Learned potentials made this structure. NEP89 quenched the two films, and PET-MAD relaxed them, and then, with every mass set to 25 u, melted the middle of the stack at 5000 K, held it at 3200 K for 4.5 ps, cooled it to 1400 K in 9 ps and then to 100 K, and relaxed it. r²SCAN in our DFT code at 500 eV (PAW, Γ point, dipole correction) then relaxed it for up to 12 steps, towards 0.12 eV/Å. Atoms tagged 0 stayed where the potentials put them, and those tagged 2 moved as one body. The undoped stacks' and crystalline oxides' values were calculated beforehand in our DFT code, with the same PAW files. A threshold shift is the vacuum step of a blank, which is the same stack with a layer of HfO₂, less this stack's. The learned potential is poor for open 4f shells, so it melted Y in place of Dy, and only the DFT relaxation tells the two apart. There Dy is trivalent, with its 4f electrons held in the core, so their levels are left out of the gap.", "check_against_measurements": "This method missed its check: for six elements, differences between mean shifts were 0.32 V off, where 0.25 was allowed and predicting no change gives 0.44. That supports a large change's direction, and not its size. The other quantities are unchecked. Measured with Dy alone, in other stacks: about −0.25 V from a 1 nm cap, of which an unknown share reached the interface (Van Elshocht et al., Journal of Vacuum Science and Technology B 27, 209, 2009). No measured shift was compared for Zr.", "limits": "There is no silicon channel, gate metal or fixed charge, and the layer was put at the interface by hand. The potentials have no explicit long-range electrostatics. PET-MAD's energies favour large dipoles more than r²SCAN's do, so it probably exaggerates differences between layers. The slab's free faces can set its gap. The melt's height is fixed by an assumed volume for each oxide, which the added thickness mostly repeats.", "note": "This is one small glass. Its step scatters from glass to glass by 0.6 to 1.2 V, depending on the layer, so only the mean of many is a prediction. A state's shares are as our DFT code divides it among the atoms, and another division would give other shares.", "caution": "Some of these results are doubtful; see the notes after them.", "zero_of_the_shifts": "The blank only adds HfO₂ to HfO₂, which should shift nothing, yet its vacuum step lies 0.26 ± 0.05 V from that of the stack with no layer, for an unknown cause. So the zero of these shifts is unsure by about that much, and those from the blank were mostly more negative than the measured ones. This layer's mean shift is negative from the blank and positive from the stack with no layer, so the calculation doesn't show which way it moves a threshold.", "threshold_shift_of_all_cells_V": {"mean": -0.199, "standard_error": 0.063, "cells": 128, "mean_from_the_stack_with_no_layer": 0.065}, "r2SCAN": {"vacuum_step_hafnia_less_silica_eV": 0.051, "slab_gap_eV": 3.798, "highest_filled_state_shares": {"Si": 0.0, "O": 0.95, "Hf": 0.05, "Dy": 0.0, "Zr": 0.0}, "lowest_empty_state_shares": {"Si": 0.02, "O": 0.32, "Hf": 0.05, "Dy": 0.01, "Zr": 0.61}, "threshold_shift_V": -1.968, "largest_force_left_eV_per_angstrom": 1.56, "dopants": {"Dy": {"effective_coordination_number": 5.64, "oxygen_bond_angstrom": 2.281, "share_of_its_oxygens_on_Si": 0.25, "share_of_its_oxygens_on_Hf": 0.67}, "Zr": {"effective_coordination_number": 4.98, "oxygen_bond_angstrom": 2.072, "share_of_its_oxygens_on_Si": 0.37, "share_of_its_oxygens_on_Hf": 0.59}}, "Si_O_Si_bridges": 42, "oxygens_on_one_Si": 12, "O_O_bonds": 0}, "structure_from_the_learned_potentials": {"cell_angstrom": [10.5, 10.5, 29.0], "elements": "Si Si O O Si O Si O O O O O Si O O O Si O O O O Si O O Si O O O O O Si O O O O O O Si O O Si O O O Si O O O O O O Si O Si O O O Si O Si Si O Si Si Si Si Si O Si O Si O O O O Hf O Hf O O Hf O O Hf Hf Hf O Hf Hf O Hf O O O O O O O O Hf Hf O O O Hf Hf O Hf O O O O O Hf O O Hf Hf O O O Hf O O O O O Hf O O O Hf Hf O O O O Hf Hf Hf O O O O O Dy O Zr O O O O Zr O O O Zr Zr O Zr O O O Zr O O Dy", "tags": "11101100101010010100111100111001100011101110011100100000011110100000011022212222111112112111122221212221221222112112221111211121112221221121212111111111111111111111111", "positions_angstrom": [[0.917, 7.686, 13.708], [0.862, 3.059, 14.019], [0.022, 7.45, 12.371], [8.092, 8.083, 7.742], [0.281, 3.05, 9.052], [6.129, 2.675, 13.902], [3.524, 4.917, 7.767], [3.116, 3.634, 6.823], [2.309, 3.049, 14.858], [4.098, 6.416, 5.275], [2.352, 1.86, 11.367], [0.769, 2.7, 5.846], [3.662, 6.837, 12.965], [2.774, 8.664, 6.245], [2.64, 6.227, 7.408], [7.893, 1.316, 9.448], [5.498, 5.743, 5.907], [0.977, 4.325, 9.73], [1.29, 6.825, 5.319], [4.812, 10.078, 5.839], [4.504, 7.867, 9.72], [3.304, 6.747, 9.977], [2.392, 0.177, 13.556], [3.208, 9.942, 10.955], [6.309, 0.128, 6.033], [5.06, 5.32, 7.414], [7.832, 7.702, 12.262], [5.089, 7.545, 12.575], [3.462, 5.162, 9.402], [6.863, 2.955, 7.477], [2.055, 2.389, 6.802], [5.48, 1.994, 9.683], [3.869, 5.732, 14.096], [10.346, 6.828, 7.661], [1.585, 2.335, 8.36], [8.13, 5.674, 8.755], [0.332, 9.155, 14.243], [8.474, 2.23, 10.63], [4.542, 1.078, 12.592], [6.619, 6.899, 5.851], [1.008, 0.162, 14.49], [10.047, 2.342, 10.342], [0.818, 6.368, 14.643], [3.594, 10.123, 8.274], [2.75, 7.057, 6.014], [6.438, 5.986, 10.837], [7.53, 3.615, 10.414], [9.356, 7.732, 10.01], [6.418, 1.572, 5.274], [9.166, 7.465, 5.42], [7.958, 1.934, 12.148], [3.431, 10.082, 6.668], [10.021, 4.987, 5.909], [7.791, 7.989, 6.134], [2.642, 0.963, 6.304], [6.151, 4.342, 5.3], [6.517, 0.387, 7.618], [6.487, 6.735, 12.309], [2.19, 7.915, 9.559], [3.374, 9.114, 9.575], [3.054, 0.603, 12.097], [9.66, 3.036, 7.829], [7.744, 5.205, 10.273], [9.029, 7.041, 8.581], [10.364, 6.546, 6.05], [6.956, 3.012, 5.843], [6.589, 1.735, 8.504], [8.534, 3.008, 5.447], [9.867, 3.431, 6.254], [8.97, 5.562, 11.293], [9.208, 7.163, 11.526], [7.341, 9.453, 5.581], [6.028, 7.393, 23.72], [8.42, 9.142, 21.712], [3.22, 0.392, 23.667], [5.636, 3.683, 18.315], [5.698, 2.143, 21.909], [9.837, 0.389, 22.198], [6.027, 0.393, 23.72], [3.17, 9.144, 21.71], [0.388, 7.501, 18.338], [4.814, 3.915, 16.206], [1.736, 4.012, 19.771], [2.885, 2.178, 19.606], [0.247, 3.732, 18.38], [7.171, 9.142, 23.297], [1.767, 7.445, 20.046], [8.193, 2.045, 19.581], [4.586, 7.393, 22.193], [4.769, 6.687, 16.495], [2.92, 9.185, 19.607], [1.792, 0.422, 19.749], [10.038, 7.4, 16.522], [5.698, 5.642, 21.908], [3.17, 2.144, 21.711], [0.778, 0.389, 23.723], [3.17, 5.646, 21.711], [0.602, 4.445, 16.531], [8.468, 3.894, 23.672], [8.047, 5.596, 19.575], [1.923, 5.64, 23.298], [6.027, 3.894, 23.722], [0.448, 9.141, 21.91], [6.992, 0.302, 19.688], [7.172, 5.642, 23.298], [1.923, 2.14, 23.298], [9.577, 7.407, 19.944], [7.172, 2.142, 23.298], [0.778, 3.891, 23.726], [3.218, 3.892, 23.666], [7.074, 7.437, 19.639], [4.351, 7.222, 19.827], [8.419, 2.144, 21.714], [5.584, 7.532, 18.133], [4.303, 0.396, 20.047], [3.219, 7.393, 23.669], [9.835, 7.39, 22.198], [4.586, 3.894, 22.194], [6.815, 2.106, 17.976], [9.525, 3.859, 20.08], [7.034, 3.817, 19.832], [2.82, 5.766, 19.692], [0.447, 5.64, 21.911], [7.758, 4.169, 15.676], [1.986, 6.124, 17.876], [9.48, 9.401, 17.992], [0.447, 2.141, 21.913], [5.704, 2.444, 11.707], [4.296, 4.076, 19.877], [1.53, 9.1, 18.094], [0.779, 7.39, 23.723], [1.924, 9.139, 23.297], [9.835, 3.89, 22.199], [4.316, 9.187, 18.125], [8.468, 7.393, 23.673], [8.469, 0.391, 23.671], [9.56, 0.39, 20.066], [8.202, 9.186, 19.566], [4.587, 0.394, 22.195], [0.492, 0.454, 18.112], [5.698, 9.143, 21.907], [9.565, 2.085, 18.08], [8.419, 5.644, 21.713], [7.683, 6.883, 15.676], [3.067, 6.213, 11.52], [8.517, 8.987, 16.041], [1.583, 2.211, 18.029], [9.48, 5.493, 15.853], [6.468, 5.546, 18.037], [0.285, 1.502, 13.818], [8.278, 0.696, 15.231], [4.369, 3.778, 11.747], [8.171, 2.393, 14.41], [1.252, 3.956, 12.723], [5.021, 0.841, 16.065], [4.262, 2.118, 18.19], [2.408, 3.847, 11.185], [5.49, 0.418, 18.164], [6.623, 5.626, 13.45], [6.158, 5.545, 15.412], [9.357, 5.411, 18.031], [9.895, 3.698, 14.446], [2.499, 7.9, 13.367], [4.447, 2.248, 14.987], [0.942, 0.344, 16.081], [6.869, 9.122, 17.634], [2.581, 5.288, 15.834]]}, "structure_after_r2SCAN": {"cell_angstrom": [10.5, 10.5, 29.0], "elements": "Si Si O O Si O Si O O O O O Si O O O Si O O O O Si O O Si O O O O O Si O O O O O O Si O O Si O O O Si O O O O O O Si O Si O O O Si O Si Si O Si Si Si Si Si O Si O Si O O O O Hf O Hf O O Hf O O Hf Hf Hf O Hf Hf O Hf O O O O O O O O Hf Hf O O O Hf Hf O Hf O O O O O Hf O O Hf Hf O O O Hf O O O O O Hf O O O Hf Hf O O O O Hf Hf Hf O O O O O Dy O Zr O O O O Zr O O O Zr Zr O Zr O O O Zr O O Dy", "tags": "11101100101010010100111100111001100011101110011100100000011110100000011022212222111112112111122221212221221222112112221111211121112221221121212111111111111111111111111", "positions_angstrom": [[1.158, 7.725, 13.494], [0.63, 3.018, 13.716], [0.355, 7.282, 12.138], [8.092, 8.083, 7.742], [0.284, 3.073, 9.036], [6.002, 2.609, 13.677], [3.524, 4.917, 7.767], [3.116, 3.634, 6.823], [2.114, 2.878, 14.506], [4.098, 6.416, 5.275], [2.328, 1.916, 11.176], [0.769, 2.7, 5.846], [3.912, 6.98, 12.925], [2.774, 8.664, 6.245], [2.64, 6.227, 7.408], [7.923, 1.343, 9.374], [5.498, 5.743, 5.907], [0.992, 4.381, 9.622], [1.29, 6.825, 5.319], [4.812, 10.078, 5.839], [4.594, 7.903, 9.657], [3.439, 6.755, 9.967], [2.461, 0.351, 13.403], [3.141, 9.926, 10.862], [6.309, 0.128, 6.033], [5.06, 5.32, 7.414], [8.143, 7.61, 12.375], [5.382, 7.62, 12.621], [3.511, 5.17, 9.396], [6.863, 2.955, 7.477], [2.055, 2.389, 6.802], [5.446, 2.022, 9.606], [4.055, 5.857, 14.067], [10.346, 6.828, 7.661], [1.585, 2.335, 8.36], [8.13, 5.674, 8.755], [0.465, 9.174, 13.766], [8.476, 2.218, 10.587], [4.55, 1.065, 12.344], [6.619, 6.899, 5.851], [0.953, 0.18, 14.13], [10.046, 2.388, 10.331], [1.11, 6.49, 14.513], [3.594, 10.123, 8.274], [2.75, 7.057, 6.014], [6.606, 6.047, 10.908], [7.532, 3.62, 10.424], [9.386, 7.725, 10.005], [6.418, 1.572, 5.274], [9.166, 7.465, 5.42], [7.859, 1.794, 12.018], [3.431, 10.082, 6.668], [10.021, 4.987, 5.909], [7.791, 7.989, 6.134], [2.642, 0.963, 6.304], [6.151, 4.342, 5.3], [6.517, 0.387, 7.618], [6.735, 6.727, 12.387], [2.268, 7.849, 9.533], [3.399, 9.082, 9.522], [3.045, 0.666, 11.887], [9.66, 3.036, 7.829], [7.828, 5.2, 10.282], [9.029, 7.041, 8.581], [10.364, 6.546, 6.05], [6.956, 3.012, 5.843], [6.589, 1.735, 8.504], [8.534, 3.008, 5.447], [9.867, 3.431, 6.254], [9.122, 5.502, 11.216], [9.434, 7.085, 11.486], [7.341, 9.453, 5.581], [5.749, 7.215, 23.119], [8.141, 8.964, 21.112], [2.942, 0.214, 23.066], [5.338, 3.459, 17.846], [5.42, 1.964, 21.308], [9.558, 0.21, 21.597], [5.748, 0.215, 23.119], [2.892, 8.965, 21.109], [-0.028, 7.282, 17.677], [4.546, 3.591, 15.727], [1.573, 3.836, 19.315], [2.596, 1.978, 19.063], [0.103, 3.683, 17.899], [6.893, 8.964, 22.696], [1.517, 7.2, 19.305], [7.946, 1.886, 18.995], [4.307, 7.214, 21.592], [3.767, 5.886, 17.023], [2.613, 8.932, 18.979], [1.519, 0.195, 19.143], [9.284, 7.13, 15.756], [5.42, 5.464, 21.307], [2.891, 1.965, 21.11], [0.5, 0.211, 23.122], [2.891, 5.467, 21.11], [0.22, 3.968, 15.823], [8.19, 3.715, 23.071], [7.792, 5.373, 19.006], [1.645, 5.461, 22.697], [5.749, 3.715, 23.121], [0.17, 8.963, 21.309], [6.728, 0.199, 19.289], [6.894, 5.463, 22.697], [1.644, 1.962, 22.697], [9.313, 7.266, 19.324], [6.894, 1.963, 22.697], [0.499, 3.712, 23.125], [2.94, 3.714, 23.065], [6.816, 7.215, 19.044], [4.134, 7.14, 19.443], [8.141, 1.965, 21.113], [5.332, 7.313, 17.63], [4.008, 0.165, 19.471], [2.941, 7.214, 23.068], [9.557, 7.212, 21.597], [4.308, 3.715, 21.593], [6.528, 1.898, 17.456], [9.283, 3.728, 19.488], [6.782, 3.624, 19.305], [2.696, 5.584, 18.984], [0.169, 5.462, 21.31], [7.533, 4.049, 15.417], [1.202, 5.54, 17.467], [9.16, 9.196, 17.357], [0.168, 1.962, 21.312], [5.713, 2.519, 11.599], [4.074, 3.853, 19.384], [1.174, 8.854, 17.462], [0.501, 7.212, 23.122], [1.646, 8.961, 22.696], [9.557, 3.712, 21.598], [4.03, 8.926, 17.528], [8.19, 7.214, 23.072], [8.19, 0.213, 23.07], [9.306, 0.198, 19.433], [7.908, 9.061, 19.002], [4.308, 0.216, 21.594], [0.165, 0.298, 17.622], [5.419, 8.965, 21.306], [9.312, 1.977, 17.512], [8.141, 5.466, 21.112], [6.155, 7.225, 15.784], [3.333, 6.287, 11.517], [7.864, 8.871, 15.587], [1.288, 2.08, 17.546], [9.222, 5.135, 15.333], [6.281, 5.26, 17.467], [0.165, 1.437, 13.404], [8.04, 0.422, 14.791], [4.329, 3.81, 11.71], [7.948, 2.22, 14.183], [1.175, 4.08, 12.575], [4.849, 0.53, 15.614], [3.963, 1.922, 17.647], [2.409, 3.913, 11.116], [5.216, 0.205, 17.771], [6.849, 5.619, 13.487], [5.783, 5.286, 15.279], [9.107, 5.256, 17.45], [9.531, 3.576, 13.77], [2.751, 8.055, 13.232], [4.17, 1.89, 14.576], [0.826, 0.336, 15.684], [6.569, 9.132, 17.356], [2.362, 4.995, 15.551]]}, "notes_on_the_results": {"known_limit": "Where our DFT code holds a lanthanide's 4f shell in the core, it uses pslibrary's PAW files with an added f projector. That projector was set by agreement with VASP, so a repeat in VASP isn't wholly independent. "}, "run_times": ["melt and quench of 2 cells with the learned potential PET-MAD, 64 runs (167 atoms): 2,020 to 5,222 s each on 4 vCPUs (AMD EPYC, Intel Xeon).", "r²SCAN relaxation in our DFT code, 128 runs (167 atoms): 122 to 805 s each on 16 vCPUs (AMD EPYC, Intel Xeon).", "HSE06 single point in our DFT code, 4 runs (167 atoms): 458 to 646 s each on 16 vCPUs (AMD EPYC)."]}